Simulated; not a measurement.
{"formula": "K2CdSb(SH)S3", "space_group": "P-1", "property": "surface energy and band edges", "of": {"face": "(0 1 1)", "termination": "K, with SH at 0.40 Å and S at 1.25 Å beneath it as cut"}, "method": {"name": "r²SCAN+rVV10 on a slab, with HSE06 for the band edges that are marked so", "program": "dft", "known_error": "In our tests on ten faces, ionisation energies were on average 0.4 eV off in HSE06 and 0.8 in r²SCAN, and up to 1.1 and 1.7 too low (MgO), and seven faces' affinities 0.3 and 0.4 eV off on average, and up to 0.9 and 1.2; the surface energy is untested."}, "notes": ["The cut isn't flat, but goes round some atoms.", "The cut breaks 13.7 K–S (3.21 to 3.49 Å) bonds per nm², for the two new faces together.", "The slab is bare and stoichiometric. A learned potential (PET-OMat) chose its cut and starting positions, from which r²SCAN+rVV10 relaxed it, with its middle held. A reconstruction may have been missed.", "The values leave out spin–orbit coupling.", "The remaining notes are on the crystal's structure and ground state.", "The gap in r²SCAN+rVV10 is typically 20 to 30% too narrow, by our tests."], "caution": "Some of these results are doubtful; see the notes after them.", "structure": {"cell": {"a": 7.195, "b": 7.477, "c": 8.756, "alpha": 77.16, "beta": 88.62, "gamma": 87.39}, "sites": [["K", "2i", 0.203, 0.1533, 0.0564], ["K", "2i", 0.2613, 0.8798, 0.5741], ["Cd", "2i", 0.2591, 0.6157, 0.2042], ["Sb", "2i", 0.2605, 0.3786, 0.6146], ["H", "2i", 0.3842, 0.6365, 0.8766], ["S", "2i", 0.0012, 0.1841, 0.7065], ["S", "2i", 0.2064, 0.602, 0.9217], ["S", "2i", 0.3133, 0.2923, 0.362], ["S", "2i", 0.4892, 0.1658, 0.7631]], "relaxed_in": "r²SCAN+rVV10", "starting_structure": "a calculated one from the Open Quantum Materials Database", "slab": {"atoms": 54, "thickness_A": 18.8, "surface_cell": {"a": 7.2, "b": 10.17, "gamma": 89.3}}}, "values": {"surface_energy_J_per_m2": 0.34, "ionisation_energy_eV": 4.51, "electron_affinity_eV": 1.45, "ionisation_energy_hse06_eV": 4.83, "electron_affinity_hse06_eV": 1.22, "gap_at_face_eV": 3.06, "tensile_surface_stress_averaged_over_directions_N_per_m": 0.0, "outer_atoms_move_out_from_slab_middle_A": {"K": -0.24}}, "ground_state": {"method": "r²SCAN+rVV10", "program": "dft", "energy_above_hull_meV_per_atom": 0, "magnetic_order": "none"}, "notes_on_the_results": {"notes": ["Relaxing moves H atoms by up to 1.7 Å, so the values are of a face that has rearranged, and may no longer end as it was cut.", "Another cut of this face gives 0.32 J/m²."]}, "run_times": {"this_property": ["The learned potential PET-OMat, first guess at the structure, which DFT may not use (18 atoms): 12 s on 4 vCPUs (AMD EPYC).", "The learned potential PET-OMat, screening and relaxations of candidate slabs, 3 runs (at most 128 atoms): from 83 s (1 face) to 13 min (16 faces) on 16 vCPUs, summing to 16 min.", "r²SCAN+rVV10 relaxation in a fixed cell, 10 runs (cell with vacuum): from 28 s (36 atoms, 6 k-points, 6 steps) to 46 s (36 atoms, 9 k-points, 6 steps) on 16 vCPUs (AMD EPYC), summing to 6.1 min.", "r²SCAN+rVV10 single point, 18 runs: from 6 s (18 atoms, 24 k-points) to 30 s (54 atoms, 9 k-points, cell with vacuum) on 16 vCPUs (AMD EPYC), summing to 4.8 min.", "r²SCAN+rVV10 single point with band energies, 5 runs (54 atoms, cell with vacuum): from 44 s (6 k-points, bands at 17 k-points) to 53 s (9 k-points, bands at 20 k-points) on 16 vCPUs (AMD EPYC), summing to 4.0 min.", "r²SCAN+rVV10 single point with band energies (18 atoms, 18 k-points, bands at 1 k-point): 15 s on 4 vCPUs (AMD EPYC).", "HSE06 single point with band energies (18 atoms, 18 k-points, bands at 4 k-points): 24 s on 16 vCPUs (AMD EPYC).", "HSE06 single point, 5 runs (36 atoms, 4 k-points, cell with vacuum): 46 to 57 s each on 16 vCPUs (AMD EPYC), summing to 4.2 min.", "Together these used 9.4 vCPU-hours.", "These runs were for 5 cuts of its faces together."]}}